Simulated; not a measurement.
{"formula": "YBiO2F2", "space_group": "P-4m2", "property": "vacancy", "of": {"defect": "O vacancy", "charge": 0}, "method": {"name": "r²SCAN supercell, relaxed in a fixed cell", "program": "dft", "known_error": "In 25 pure metals the vacancy's energy was 0.3 eV from the measured one on average and up to 1.1 eV off, and O's in twelve oxides 0.8 eV and up to 1.9; no alloy or metallic compound was checked, and of magnetic compounds only two oxides, whose O vacancies were 0.3 and 0.9 eV too high."}, "notes": ["Only the neutral defect was calculated, though in a crystal with a gap a charged one may cost less.", "The values leave out spin–orbit coupling.", "The remaining notes are on the crystal's structure and ground state.", "With spin–orbit coupling a gap in r²SCAN is usually too narrow, so it needn't be nearer the real one than the gap without."], "values": {"formation_energy_with_its_atom_put_in_its_element_eV": null, "element_as": null, "change_of_net_moment_muB": null}, "structure": {"cell": {"a": 3.885, "c": 5.583}, "sites": [["Y", "1a", 0, 0, 0], ["Bi", "1c", 0.5, 0.5, 0.5], ["O", "2g", 0, 0.5, 0.2565], ["F", "2g", 0, 0.5, 0.7847]], "relaxed_in": "r²SCAN", "starting_structure": "a calculated one from the Materials Project"}, "ground_state": {"method": "r²SCAN", "program": "dft", "energy_above_hull_meV_per_atom": 100, "magnetic_order": "none"}, "notes_on_the_results": {"notes": ["Its energy isn't settled. Of the 17 atoms over 5.5 Å away, it moves 1 by more than the 0.5 Å that is allowed. The largest such move is O's 0.57 Å, so the supercell may be too small for it, or the crystal unstable. In a supercell of 60 atoms that repeats every 10.3 Å, the calculation gave 4.28 eV for the vacancy, against O₂ molecules. A lone vacancy's energy in this crystal may be very different, so nothing here counts as a value. A learned potential (PET-OMat) gave DFT its first guess.", "The remaining notes are on the crystal's structure and ground state.", "Without spin–orbit coupling, a wide gap in r²SCAN of an oxide of Bi is typically within about 10% of the measured edge of absorption."]}, "run_times": {"this_property": ["The learned potential PET-OMat, relaxations of a supercell with a vacancy (59 atoms, 1 defect position): 29 s on 16 vCPUs (AMD EPYC).", "r²SCAN relaxation in a fixed cell, 3 runs (2×2×2 k-mesh): from 17 s (60 atoms, 7 steps) to 22 s (59 atoms, 11 steps) on 16 vCPUs (AMD EPYC), summing to 58 s.", "r²SCAN single point, 5 runs (59 atoms): from 14 s to 40 s (both of those: 2×2×2 k-mesh, spin-polarised) on 16 vCPUs, summing to 2.0 min.", "r²SCAN single point, 3 runs: from 4 s (6 atoms, 270 k-points) to 24 s (59 atoms, 2×2×2 k-mesh) on 4 vCPUs (AMD EPYC), summing to 32 s.", "Together these used 57 vCPU-minutes.", "Its runs, timed or not, include those on the perfect crystal, but not any shared ones behind its element's energy."]}}